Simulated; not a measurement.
{"formula": "Ca2Cu3ZnSn4", "space_group": "P-4m2", "property": "electric field gradients and quadrupole couplings", "method": {"name": "r²SCAN", "program": "dft", "known_error": "In our tests on 74 crystals, 83 quadrupole couplings of various elements lay typically 10% from the measured ones, and within 25% four times in five, though small ones can be far off."}, "notes": ["The gradients are for atoms at rest. Vzz is the tensor's principal value of largest size. A coupling is the size of eQVzz/h, for the isotope's tabulated quadrupole moment Q (Stone, IAEA, INDC(NDS)-0833, 2021). A site's number counts its element's sites in the structure's order.", "Spin–orbit coupling is left out, which can move the gradients at and beside Sn. In our tests it moved some heavy elements' by next to nothing, and Bi's in Bi₂Se₃ by over half."], "caution": "Some of these results are doubtful; see the notes after them.", "values": {"sites": {"Ca": {"Vzz_1e21_V_per_m2": 1.22, "asymmetry": 0.26, "isotope": "43Ca", "quadrupole_coupling_size_MHz": 1.2, "highest_NQR_line_MHz": 0.256}, "Cu1": {"Vzz_1e21_V_per_m2": -0.85, "asymmetry": 0.0, "Vzz_axis": "along c", "isotope": "63Cu", "quadrupole_coupling_size_MHz": 4.5, "highest_NQR_line_MHz": 2.25}, "Cu2": {"Vzz_1e21_V_per_m2": -2.24, "asymmetry": 0.05, "Vzz_axis": "along c (towards a neighbouring Sn)", "isotope": "63Cu", "quadrupole_coupling_size_MHz": 11.9, "highest_NQR_line_MHz": 5.97}, "Zn": {"Vzz_1e21_V_per_m2": -1.63, "asymmetry": 0.0, "isotope": "67Zn", "quadrupole_coupling_size_MHz": 4.82, "highest_NQR_line_MHz": 1.45}, "Sn1": {"Vzz_1e21_V_per_m2": -15.0, "asymmetry": 0.0}, "Sn2": {"Vzz_1e21_V_per_m2": -14.3, "asymmetry": 0.0}, "Sn3": {"Vzz_1e21_V_per_m2": -4.88, "asymmetry": 0.07}}}, "structure": {"cell": {"a": 4.375, "c": 11.171}, "sites": [["Ca", "2g", 0, 0.5, 0.2448], ["Cu", "1a", 0, 0, 0], ["Cu", "2g", 0, 0.5, 0.637], ["Zn", "1b", 0.5, 0.5, 0], ["Sn", "1c", 0.5, 0.5, 0.5], ["Sn", "1d", 0, 0, 0.5], ["Sn", "2g", 0, 0.5, 0.8633]], "relaxed_in": "r²SCAN", "starting_structure": "a calculated one from the Alexandria database"}, "ground_state": {"method": "r²SCAN", "program": "dft", "energy_above_hull_meV_per_atom": 36, "magnetic_order": "none"}, "notes_on_the_results": {"notes": ["By Löwdin's projections, Cu1's d orbitals hold 9.77 electrons, and dxy + dx²−y² − (dxz + dyz)/2 − dz² is +0.02, with z along the axis of Vzz; Cu2's d orbitals hold 9.75 electrons, and dxy + dx²−y² − (dxz + dyz)/2 − dz² is 0.00, with z along the axis of Vzz. These counts move charge from anions to cations, so they compare only between sites with like neighbours, and to about 0.03 electron. A positive imbalance makes Vzz more positive, but uneven p orbitals, which aren't counted, often outweigh it.", "At Ca, Zn, Sn1, Sn2 and Sn3, a coarser mesh of k-points may change the gradient by up to a quarter, or by 0.04 × 10²¹ V/m² where it is small."]}, "run_times": {"this_property": ["r²SCAN single point with electric field gradients (10 atoms, 1,960 k-points): 31 s on 16 vCPUs (AMD EPYC).", "r²SCAN single point with electric field gradients (10 atoms, 864 k-points): 65 s on 4 vCPUs (AMD EPYC).", "r²SCAN single point (10 atoms, 384 k-points): 45 s on 4 vCPUs (AMD EPYC).", "Together these used 16 vCPU-minutes."]}}